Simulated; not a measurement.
{"property": "adsorption energy", "adsorbate": "MeOH", "adsorbate_name": "methanol", "adsorbate_formula": "CH4O", "surface": "bare ZrN(100)", "series": ["Adsorption of water and the alcohols, ROH, on bare ZrN(100), changing the group R", "Adsorption of MeOH on the bare (100) faces of cubic nitrides and carbides, changing the compound"], "definition": "The energy of the slab with one adsorbate, less those of the relaxed clean slab and the free adsorbate, so that a negative one means binding. It has no zero-point, thermal or spin–orbit term.", "method": "Plane-wave PAW DFT, with a dipole correction and Gaussian smearing of 0.2 eV, extrapolated to none. r²SCAN+rVV10 relaxed the slabs at a cutoff of 570 eV with a shifted 2×2 mesh, and their energies are single points with a Γ-centred 3×3 mesh. rev-vdW-DF2, vdW-DF2 and RPBE each relaxed the lowest structure and its references again, with no search of its own (so a looser form may be lower in it) and with the slab scaled to its own lattice, at 510 eV (570 for vdW-DF2). The free adsorbate is in a box, at Γ with 0.01 eV of smearing. The DFT code's cutoffs are the middle of a smooth edge, and its single points have its search for lower electronic states. The slab's runs have no spin.", "slab": "The slab was cut from the bulk crystal, with 4 atomic layers. The lowest 2 are held at the bulk's places. Its cell has 52 Zr and 52 N, and one adsorbate on one side, which is 0.73 per nm².", "search": "The learned potential PET-MAD with D3 and another learned potential proposed poses from 208 starts and 48 further moves. DFT took a few steps in 10 trials, and went on to relax 5. The search was for the whole molecule, and didn't look for its reactions, whose products may lie much lower. Starts were put in contact, so a barrier may lie between the gas and a structure here.", "known_errors": "Against 5 measured energies of small molecules on RuO₂, IrO₂ and TiN, r²SCAN+rVV10 failed our check. It missed them by 0.47 eV on average (41% of their mean), mostly binding too strongly. The other methods' errors in the energies were 31% in rev-vdW-DF2, 17% in vdW-DF2 and 36% in RPBE. Against the RPA on its own structures, on Cu, Ru, Mo and TiN, r²SCAN+rVV10 bound molecules more strongly by 0.42 eV on average (44%, in 38 cases), and atoms and radicals by 0.45 eV (12%, in 17). rev-vdW-DF2 did so by 21% and 13%. In 70 random cases, two searches that were at least as thorough as this one differed by over 0.05 eV in five (by up to 1.2 eV, or about 50%), and in a sixth only one of them found a minimum with the molecule whole. So a lower structure is missed in a few per cent or more. In 25 cases, 1.3 to 2 times the area moved the energy by 0.02 eV on average (1%), and 0.19 at most. On ten metallic faces two more held layers moved CO's and O's energies by 0.06 eV on average (2%), and by 0.13 at most.", "doubts": ["Some of these results are doubtful; see the notes after them."], "adsorption_energy_eV": {"r²SCAN+rVV10": -0.93, "rev-vdW-DF2": -0.82, "vdW-DF2": -0.82, "RPBE": -0.32}, "agreement": "The 4 functionals agree on the sign. They span 0.61 eV, or 66% of r²SCAN+rVV10's value.", "log10_of_the_desorption_rate_per_s": {"about": "Only an estimate, which takes the binding energy for the barrier. Its prefactor of 1e15 per second is assumed, and could be off by two or three powers of ten. Each 0.1 eV of error in the energy is about another, and r²SCAN+rVV10 mostly binds too strongly, so the true rate is probably higher, and may lie outside the range. A reaction may come first.", "150 °C": {"r²SCAN+rVV10": 4, "range_over_the_functionals": [4, 11]}, "300 °C": {"r²SCAN+rVV10": 7, "range_over_the_functionals": [7, 12]}}, "in_r²SCAN+rVV10": {"geometry": {"about": "A bond here is a distance within 0.4 Å of the sum of two covalent radii, or 0.3 Å with H.", "binding": "Its O is bonded to 1 Zr of the surface.", "bonds_to_the_surface": {"adsorbate O (which had bonds to 1 C and 1 H) to surface Zr (which had 5 N among its neighbours)": {"ang": [2.38], "bond_index_ICOBI": [0.25]}}, "height_of_its_lowest_O_over_the_outermost_N_and_Zr_ang": 2.34, "its_most_changed_bonds_free_and_adsorbed_ang": {"C–O": [[1.42, 1.435]], "O–H": [[0.96, 0.971]], "C–H": [[1.095, 1.091], [1.095, 1.093], [1.088, 1.089]]}, "angles_free_and_adsorbed_deg": {"at its bonded O": [[108.1], [110.3]]}, "largest_move_in_the_slab_but_for_H_ang": {"Zr": 0.06}, "shortest_distance_to_its_periodic_images_ang": 8.97}, "parts_of_the_energy_eV": {"straining_the_slab": 0.03, "straining_the_adsorbate": 0.02, "joining_the_two_in_those_shapes": -0.98}, "rVV10's_term_within_the_whole_eV": -0.21, "bader_charges_e": {"net_on_the_adsorbate's_atoms": -0.05, "at_its_closest_bonds_before_and_after": {"adsorbate O (which had bonds to 1 C and 1 H)": [-1.11, -1.19], "surface Zr (which had 5 N among its neighbours)": [1.99, 2.09]}}, "dipole_of_the_free_adsorbate_debye": 1.6, "work_function_clean_and_covered_eV": [2.3, 2.1], "d_band_centre_of_the_clean_site_from_the_fermi_level_eV": {"Zr": 1.4}, "vibrations": {"about": "Harmonic and unscaled. The slab is fixed but for atoms bonded to the adsorbate (unless 6.5 or more times as heavy as their partner), so some modes are partly the slab's. The zero-point change is with all of it fixed. The adsorbed list has only modes with over 12% of their kinetic energy on the adsorbate. Modes against the surface are rough, and those under 100 cm⁻¹ aren't listed.", "free_per_cm": [3829, 3113, 3035, 2982, 1507, 1494, 1472, 1373, 1172, 1082, 1041, 301], "adsorbed_per_cm": [3621, 3120, 3084, 3004, 1493, 1482, 1455, 1338, 1169, 1071, 1017, 520, 278, 209, 178, 156, 143, 121], "change_of_zero_point_energy_on_adsorption_eV": 0.05}, "structure": {"about": "In Å, from the slab's nearest atom, with z along the outward normal.", "cell_ang": [[11.67, 0.0, 0.0], [0.0, 11.67, 0.0], [0.0, 0.0, 24.0]], "adsorbate": ["C -0.85 -0.52 3.23", "O -0.08 0.32 2.36", "H -0.78 -0.16 4.26", "H -1.89 -0.57 2.91", "H -0.40 -1.52 3.16", "H -0.45 1.22 2.35"], "nearest_atoms_of_the_slab": ["Zr 0.00 0.00 0.00", "N -0.46 2.26 0.11", "N -2.26 -0.44 0.08", "N 0.44 -2.24 0.10", "N 2.25 0.46 0.06", "Zr -2.71 1.81 -0.06", "Zr 1.79 2.70 -0.06", "Zr -1.80 -2.69 -0.06", "Zr -4.50 -0.89 -0.05", "Zr -0.91 4.50 -0.04"]}}, "as_the_other_functionals_relaxed_it": {"rev-vdW-DF2": {"lattice_longer_by_percent": 0.0, "bond_from_its_O_to_Zr_ang": 2.39}, "vdW-DF2": {"lattice_longer_by_percent": 2.4, "bond_from_its_O_to_Zr_ang": 2.43}, "RPBE": {"lattice_longer_by_percent": 0.9, "binding": "Its O is bonded to 1 Zr of the surface. It donates 1 hydrogen bond.", "bond_from_its_O_to_Zr_ang": 2.54}}, "orbital_levels_from_the_vacuum_eV": {"about": "An empty level within 1.2 eV of the vacuum is left out.", "r²SCAN+rVV10": {"free_adsorbate": {"highest_filled": -6.6}}}, "notes_on_the_results": {"doubts": ["In r²SCAN+rVV10, the DFT code gave the warning density_in_vacuum for the slab with the adsorbate.", "In rev-vdW-DF2, the DFT code gave the warning density_in_vacuum for the slab with the adsorbate.", "In vdW-DF2, the DFT code gave the warning density_in_vacuum for the slab with the adsorbate.", "In RPBE, the DFT code gave the warning density_in_vacuum for the slab with the adsorbate."]}, "runs_below": "They are those on the slab with its adsorbate, and any that ran out of memory. The references' had like inputs, and are left out with their warnings. The first steps were stopped after six on purpose, which the DFT code can call a failure.", "run_times": ["relaxations with a learned potential, and not DFT (110 atoms): 31 s on one shared H100.", "search for poses with the learned potential PET-MAD-S 1.6.0 and D3 (110 atoms): 750 s on 16 vCPUs (AMD EPYC).", "r²SCAN+rVV10 first steps from several poses in the DFT code, 3 runs (110 atoms): 946 to 2,003 s each on 8 vCPUs (Intel Xeon).", "r²SCAN+rVV10 relaxation, 4 runs (110 atoms): 445 to 648 s each on 8 vCPUs (AMD EPYC, Intel Xeon).", "r²SCAN+rVV10 forces at displaced structures, for vibrations, in the DFT code (110 atoms): 2,779 s on 8 vCPUs (AMD EPYC).", "r²SCAN+rVV10 single point (110 atoms): 757 s on 16 vCPUs (Intel Xeon).", "rev-vdW-DF2 relaxation (110 atoms): 1,004 s on 8 vCPUs (Intel Xeon).", "rev-vdW-DF2 single point (110 atoms): 250 s on 16 vCPUs (Intel Xeon).", "vdW-DF2 relaxation (110 atoms): 729 s on 8 vCPUs (Intel Xeon).", "vdW-DF2 single point (110 atoms): 181 s on 16 vCPUs (Intel Xeon).", "RPBE relaxation (110 atoms): 317 s on 8 vCPUs (AMD EPYC).", "RPBE single point (110 atoms): 92 s on 16 vCPUs (AMD EPYC)."]}